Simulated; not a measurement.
{"formula": "Ag3SbS3", "space_group": "R3c", "property": "Mössbauer parameters", "of": {"nucleus": "121Sb"}, "method": {"name": "r²SCAN+rVV10", "program": "dft", "known_error": "In our tests its isomer shifts missed 16 measured ones by 0.5 mm/s on average, and its quadrupole couplings missed 83 measured ones of various elements, three of them Sb's, by 10% in the median."}, "notes": ["The parameters are for atoms at rest. Velocities are for the γ ray of 37.13 keV. The coupling is eQVzz, for the ground level's tabulated quadrupole moment Q of −543 mb (Stone, IAEA, INDC(NDS)-0833, 2021).", "The isomer shift is against InSb, from the density at the nucleus by a straight line that is fitted to the measured shifts of 16 sites. In our tests that line put InSb itself at +0.47 mm/s, and not at zero. How well it ranks similar crystals hasn't been tested.", "Spin–orbit coupling is left out, which can move the gradients at and beside Sb. In our tests it moved some heavy elements' by next to nothing, and Bi's in Bi₂Se₃ by over half.", "The remaining notes are on the crystal's structure and ground state.", "A real form can lie above another if it is made at high pressure or temperature. DFT can also misrank two forms, as r²SCAN puts rutile above anatase, and hcp Co above bcc.", "r²SCAN+rVV10 puts Cu's and Ag's filled d levels too high, so such a compound's gap is typically 0.6 to 1.1 eV too narrow, and can close."], "caution": "The crystal's structure or ground state is in some doubt; see the notes after the results.", "values": {"sites": {"Sb": {"isomer_shift_mm_per_s": -3.96, "quadrupole_coupling_mm_per_s": 9.88, "Vzz_1e21_V_per_m2": -22.5, "asymmetry": 0, "Vzz_axis": "along c"}}}, "structure": {"cell": {"a": 10.848, "c": 9.029}, "sites": [["Ag", "18b", 0.0858, 0.3784, 0], ["Sb", "6a", 0, 0, 0.5259], ["S", "18b", 0.1004, 0.2253, 0.6674]], "relaxed_in": "r²SCAN+rVV10", "starting_structure": "a calculated one from the Materials Project"}, "ground_state": {"method": "r²SCAN+rVV10", "program": "dft", "energy_above_hull_meV_per_atom": 15, "magnetic_order": "none"}, "notes_on_the_results": {"notes": ["By Löwdin's projections, Sb's valence shell holds 1.80 s and 2.57 p electrons, of which the p orbital along the axis of Vzz holds 1.02 electrons, and the two across it 0.77 each on average. These counts move charge from anions to cations, so they compare only between sites with like neighbours, and to about 0.03 electron. In our tests such counts followed large changes of a gradient, but not always those of about 10%. In a few test crystals an s electron was worth about −19 mm/s of shift, and a p electron +1.", "The remaining notes are on the crystal's structure and ground state.", "The crystal's relaxation moved far from the starting structure.", "The crystal lies 15 meV per atom above another structure of this formula, a measured one (COD 9009268) in space group P2_1/c."]}, "run_times": {"this_property": ["r²SCAN+rVV10 single point with electric field gradients (14 atoms, 144 k-points): 23 s on 4 vCPUs (AMD EPYC).", "r²SCAN+rVV10 single point (14 atoms, 144 k-points): 29 s on 4 vCPUs (AMD EPYC).", "Together these used 3.5 vCPU-minutes."]}}